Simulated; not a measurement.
{"formula": "Zr2MoIn", "space_group": "P4/mmm", "property": "plasma frequency and Fermi velocity", "method": {"name": "r²SCAN", "program": "The DFT code and BoltzTraP2 26.3.1", "known_error": "In our tests on 28 metals, its plasma frequencies missed the measured ones by 13% in the median and were mostly too high, most of all in the magnets Fe and FeSn, at 1.7 and 2.6 times the measured."}, "notes": ["BoltzTraP2 interpolated the bands from 224 irreducible k-points. The sums over the Fermi surface are at 300 K, without spin–orbit coupling. The plasma frequency is Drude's, unscreened. All electrons are taken to have one mean free path λ, which isn't calculated. Correlations that make electrons heavier are left out."], "structure": {"cell": {"a": 3.483, "c": 6.745}, "sites": [["Zr", "2g", 0, 0, 0.2253], ["Mo", "1c", 0.5, 0.5, 0], ["In", "1d", 0.5, 0.5, 0.5]], "relaxed_in": "r²SCAN", "starting_structure": "a calculated one, made by putting other elements into a structure from the Materials Project or the Crystallography Open Database and relaxing it with the learned potential PET-OMat"}, "values": {"plasma_frequency_eV": 3.88, "rms_fermi_velocity_1e5_m_per_s": 4.65, "resistivity_times_mean_free_path_1e-16_ohm_m2": 16.2, "lowest_plasma_frequency_eV": 3.26, "highest_plasma_frequency_eV": 4.15, "resistivity_times_mean_free_path_along_best_axis_1e-16_ohm_m2": 14.4, "resistivity_times_mean_free_path_along_worst_axis_1e-16_ohm_m2": 21.8}, "ground_state": {"method": "r²SCAN", "program": "dft", "energy_above_hull_meV_per_atom": 9, "magnetic_order": "none"}, "notes_on_the_results": {"notes": ["The plasma frequency is 4.15 eV in the ab plane and 3.26 along c, with a root mean square of 3.88. On their own k-mesh, these sums have 0.54 states per eV and atom at the Fermi level.", "The resistivity times λ is 14.4 × 10⁻¹⁶ Ω m² in the ab plane and 21.8 along c, with a harmonic mean of 16.2."]}, "run_times": {"this_property": ["r²SCAN single point with band energies, 3 runs (4 atoms, 512 k-points): from 9 s (bands at 224 k-points) to 15 s (bands at 320 k-points) on 4 vCPUs (AMD EPYC), summing to 34 s.", "BoltzTraP2, band interpolation and Boltzmann transport, 2 runs (4 atoms, 5 bands): 6 s (105 irreducible k-points) and 6 s (224 irreducible k-points) on 4 vCPUs (AMD EPYC).", "Together these used 3.1 vCPU-minutes."]}}